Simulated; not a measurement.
{"formula": "Ba2OsO5", "space_group": "Pnma", "property": "relaxed structure and formation energy", "method": {"name": "r²SCAN", "program": "dft", "known_error": "On oxides and halides in our tests, it missed measured formation enthalpies by 0.07 eV per atom and volumes by 1% on average. Its competing phases and elements may have used any of our builds. Put on one zero, their energies agreed within 0.13 meV per atom in nine of ten, but about one magnetic run in fifty ended in another state."}, "notes": ["A learned potential took the relaxation's first steps, and DFT finished it. No distortion of lower symmetry was looked for, except any that an order of spins or orbitals brings, so the crystal may be unstable against one.", "The values with spin–orbit coupling rest on a further run, with no atom moved and the spins started along c. All the others leave it out.", "The hull is built from a list of measured and predicted phases of these elements, in the same method. Most of those were relaxed by a learned potential and then loosely by DFT, which in a few left the potential's cell as it was.", "In our tests the cohesive energies of 22 transition metals missed by 0.4 eV per atom on average, and a compound carries its elements' errors in proportion.", "A label such as Ba1 counts that element's sites, in the structure's order.", "The formation energy is relative to bcc Ba, hcp Os and O₂ molecules.", "Our list of phases has no other structure of this formula, so none was compared.", "Its gap is called direct or indirect in the zone of the magnetic cell, which is twice as large as the crystal's primitive cell and folds its bands.", "The magnetic orders were compared without spin–orbit coupling, which is strong on Os, and can change which is lowest.", "r²SCAN can choose the wrong magnetic order, or give one to a crystal that really has none."], "caution": "Some of these results are doubtful; see the notes after them.", "structure": {"cell": {"a": 7.374, "b": 5.618, "c": 11.616}, "sites": [["Ba", "4c", 0.0102, 0.25, 0.2169], ["Ba", "4c", 0.3418, 0.25, 0.9189], ["Os", "4c", 0.3353, 0.25, 0.5633], ["O", "4a", 0, 0, 0], ["O", "4c", 0.2083, 0.25, 0.4128], ["O", "4c", 0.4798, 0.25, 0.6977], ["O", "8d", 0.1867, 0.0092, 0.6169]], "relaxed_in": "r²SCAN", "before_relaxation": {"source": "a calculated one from the Alexandria database", "space_group": "Pnma", "cell": {"a": 7.46, "b": 5.712, "c": 11.758}, "sites": [["Ba", "4c", 0.0172, 0.25, 0.2151], ["Ba", "4c", 0.3419, 0.25, 0.9199], ["Os", "4c", 0.3354, 0.25, 0.5611], ["O", "4a", 0, 0, 0], ["O", "4c", 0.2145, 0.25, 0.4099], ["O", "4c", 0.4754, 0.25, 0.696], ["O", "8d", 0.1818, 0.0109, 0.6145]]}}, "values": {"formation_energy_eV_per_atom": -2.258, "energy_above_hull_meV_per_atom": 0, "cohesive_energy_eV_per_atom": 5.56, "band_gap_eV": 0.08, "gap_is_direct": false, "least_direct_gap_eV": 0.1, "density_g_per_cm3": 7.52, "volume_Å3_per_atom": 15.04, "magnetic_order": "antiferromagnetic", "kind_of_order_is_decided_in_this_method": true, "net_moment_μB_per_formula_unit": 0.0, "formation_energy_with_spin_orbit_eV_per_atom": -2.263, "band_gap_with_spin_orbit_eV": 0.0, "dimensions_of_bonding": 3, "is_polar": false, "nearest_neighbours_Å": {"Os–O": 1.85, "Ba–O": 2.69}, "neighbours": {"Ba1": "10 O at 2.69 to 2.91 Å", "Ba2": "11 O at 2.73 to 3.34 Å [2 more O at 3.93 Å]", "Os": "6 O at 1.85 to 2.00 Å [OsO₆ octahedron, angles 88 to 94°]", "O1": "2 Os at 2.00 Å (180° apart) and 4 Ba (2 at 2.89 and 2 at 3.04 Å)", "O2": "1 Os at 1.98 Å and 5 Ba (4 at 2.69 to 2.83 and 1 at 3.34 Å)", "O3 and O4": "1 Os at 1.85 to 1.89 Å and 4 Ba at 2.73 to 2.99 Å"}, "shortest_distances_of_other_pairs_Å": {"Ba–Os": 3.5, "Ba–Ba": 3.77, "Os–Os": 3.99}, "lowest_mixture_of_other_formulas": [{"formula": "Ba3Os2O9", "space_group": "R-3m", "share_of_atoms": 0.5, "formation_energy_eV_per_atom": -2.135, "structure_is_by_analogy": true}, {"formula": "Ba11Os4O24", "space_group": "I4_1/a", "share_of_atoms": 0.348, "formation_energy_eV_per_atom": -2.364, "structure_is_from": "the Materials Project"}, {"formula": "Ba5Os2O10", "space_group": "Cc", "share_of_atoms": 0.152, "formation_energy_eV_per_atom": -2.366, "structure_is_by_analogy": true}], "energy_above_that_mixture_meV_per_atom": -8}, "notes_on_the_results": {"notes": ["Through its 10 O, Ba1 shares faces with 8 Ba and 3 Os, and corners with 7 Ba and 3 Os. Through its 11 O, Ba2 shares faces with 8 Ba and 4 Os, and corners with 9 Ba and 1 Os. Through its 6 O, Os shares faces with 7 Ba, and corners with 4 Ba and 2 Os (Os–O–Os 180°).", "The relaxed crystal is itself among the listed phases, one built by analogy with a form of Ba₂IrO₅.", "In its magnetic order, a distortion strains the crystal by up to 0.2% and shifts atoms by up to 0.05 Å, which is averaged out in the structure that is given. Before that averaging, Os has 6 O at 1.83 to 2.02 Å.", "With spin–orbit coupling any gap is at most 0.05 eV.", "Without a U, the gap in r²SCAN of a compound with moments on an open d shell can be several times too narrow."]}, "run_times": {"relaxation_and_ground_state": ["The learned potential PET-MAD, first guess at the structure, which DFT may not use (32 atoms): 19 s on 4 vCPUs (AMD EPYC).", "r²SCAN single point, 2 runs (32 atoms): 29 s (48 k-points, light settings) and 81 s (24 k-points, spin-polarised) on 4 vCPUs (Intel Xeon).", "r²SCAN single point, 16 runs (spin-polarised): from 23 s (32 atoms, 48 k-points, light settings) to 2.9 min (64 atoms, 108 k-points) on 16 vCPUs, summing to 15 min.", "r²SCAN relaxation, 3 runs (spin-polarised): from 1.8 min (32 atoms, 80 k-points, 9 steps) to 3.1 min (64 atoms, 48 k-points, 7 steps) on 16 vCPUs (Intel Xeon), summing to 7.0 min.", "r²SCAN single point with band energies, 4 runs (64 atoms, spin-polarised): from 47 s (32 k-points, bands at 15 k-points) to 6.8 min (108 k-points, bands at 53 k-points) on 16 vCPUs, summing to 17 min.", "r²SCAN+SOC single point with band energies (64 atoms, 32 k-points, bands at 15 k-points): 8.1 min on 16 vCPUs (Intel Xeon).", "Together these used 13 vCPU-hours."]}}